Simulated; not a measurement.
{"material": "amorphous Mg₀.₉Ba₀.₁O₁ on monolayer MoS₂", "family": "amorphous insulators on monolayer channels", "design": {"channel": "MoS2", "host": "Mg", "guest": "Ba", "share": 0.1, "nitrogen": 0}, "what": "one cell of amorphous Mg₀.₉Ba₀.₁O₁", "formula": "Ba6Mg57O63", "method": "Quenched from the melt with the learned potential PET-MAD, which also gave the vibrations, and relaxed with its cell in r²SCAN (our DFT code). The gap with vibrations is from one snapshot, so its difference from the gap at rest is noisy. A gap is at Γ. It passes over one filled level for every 20 anions, and up to as many empty ones that are spread over fewer than ten atoms. The optical permittivity is from r²SCAN in VASP.", "check_against_measurements": {"summary": "This method failed its check, against 20 barriers for holes by photoemission on MoS₂ and WS₂ of one or more layers. A change of insulator was 1.31 eV off (root mean square), where 0.5 was allowed and predicting no change gives 1.28. The values were 1.0 eV off, and the worst, one each of TiO₂ and ZnO, 2.5 eV. Three changes of channel on silica were 0.95 eV off, against 0.57. Six conduction edges by internal photoemission were from 0.4 eV too low to 1.4 eV too high. These figures are from before hydrogen was tethered to the anions in the melt. The channel's gap, which the barrier for electrons subtracts, is unchecked, as are the density, the permittivity and the bonds.", "properties": {}}, "caveats": ["By our own rule, a cell is partly crystallised if its cations' strongest Bragg peak is over half a perfect crystal's. Glassy ones have 0.15 to 0.4 of it, and some lie between.", "The hybrid's gaps of these glasses can miss those of real films by about 2 eV either way. Silica's is 9.9 eV against a measured 8.9 (Afanas'ev and Stesmans, 2000)."], "quench_ps": 14.7, "partly_crystallised": false, "density_g_cm3": 3.168, "optical_permittivity_zz": 2.932, "gap_ev": {"r2scan": 3.231, "hse06": 4.171, "dielectric_dependent_pbe0": 5.727, "dielectric_dependent_pbe0_with_vibrations": 5.513}, "cations": {"Ba": {"anions_around": 5.667, "median_bond_angstrom": 2.725}, "Mg": {"anions_around": 4.193, "median_bond_angstrom": 1.996}}, "largest_force_left_ev_angstrom": 0.02, "structure_from_learned_potential": {"lattice_angstrom": [[11.898, 0.0, 0.0], [0.0, 11.898, 0.0], [0.0, 0.0, 11.898]], "sites_fractional": [["Ba", 0.8323, 0.4014, 0.1226], ["Mg", 0.638, 0.3987, 0.6352], ["O", 0.064, 0.2979, 0.671], ["O", 0.36, 0.7939, 0.9917], ["Mg", 0.025, 0.9853, 0.2285], ["Mg", 0.7328, 0.5314, 0.3673], ["O", 0.6602, 0.9745, 0.3006], ["Mg", 0.8004, 0.8928, 0.153], ["Mg", 0.6885, 0.1142, 0.2087], ["O", 0.0253, 0.276, 0.4111], ["O", 0.6175, 0.8776, 0.8935], ["O", 0.3798, 0.4909, 0.3751], ["Mg", 0.8957, 0.1787, 0.3634], ["O", 0.9869, 0.5841, 0.0571], ["Ba", 0.4835, 0.4237, 0.1802], ["O", 0.1338, 0.4868, 0.4577], ["Ba", 0.8814, 0.3596, 0.5622], ["O", 0.1316, 0.3371, 0.889], ["Mg", 0.095, 0.9404, 0.7404], ["Mg", 0.5843, 0.88, 0.6097], ["O", 0.8644, 0.7872, 0.0237], ["O", 0.9352, 0.8435, 0.2347], ["Mg", 0.6611, 0.1592, 0.6041], ["O", 0.1483, 0.4308, 0.2123], ["O", 0.4532, 0.6047, 0.5701], ["O", 0.1585, 0.9344, 0.3155], ["O", 0.4, 0.2397, 0.0046], ["Mg", 0.7268, 0.2439, 0.8519], ["Mg", 0.9814, 0.7297, 0.1296], ["Mg", 0.1382, 0.3354, 0.5285], ["Mg", 0.174, 0.2221, 0.7768], ["Mg", 0.8766, 0.0773, 0.9901], ["O", 0.3008, 0.7397, 0.4281], ["O", 0.7234, 0.2796, 0.6936], ["O", 0.4752, 0.3857, 0.6396], ["Mg", 0.2013, 0.7535, 0.9783], ["Mg", 0.2859, 0.9931, 0.238], ["Mg", 0.4015, 0.2021, 0.3797], ["O", 0.007, 0.0539, 0.0826], ["Mg", 0.28, 0.5785, 0.4902], ["Mg", 0.4078, 0.606, 0.9569], ["O", 0.1009, 0.8555, 0.8966], ["Mg", 0.0358, 0.4217, 0.3298], ["Mg", 0.9413, 0.0927, 0.7705], ["Mg", 0.2618, 0.3838, 0.3319], ["O", 0.6956, 0.7839, 0.6848], ["O", 0.5013, 0.0255, 0.0939], ["Mg", 0.5475, 0.9064, 0.1948], ["O", 0.7449, 0.0341, 0.0757], ["Mg", 0.826, 0.5679, 0.7326], ["O", 0.6327, 0.6707, 0.3641], ["Mg", 0.8796, 0.6208, 0.9384], ["O", 0.7869, 0.2377, 0.2585], ["Mg", 0.5276, 0.3111, 0.9392], ["O", 0.2452, 0.0335, 0.0874], ["O", 0.4624, 0.6728, 0.8078], ["Mg", 0.4887, 0.4614, 0.4909], ["O", 0.678, 0.5008, 0.2128], ["Mg", 0.6124, 0.6495, 0.1974], ["O", 0.2385, 0.5924, 0.9671], ["Ba", 0.1822, 0.2543, 0.076], ["O", 0.6901, 0.0057, 0.6351], ["O", 0.1704, 0.7179, 0.1557], ["O", 0.5526, 0.194, 0.2776], ["Mg", 0.3693, 0.9546, 0.0246], ["Ba", 0.1194, 0.5445, 0.7937], ["O", 0.2307, 0.6514, 0.6395], ["Mg", 0.9778, 0.3309, 0.8383], ["Mg", 0.6692, 0.2642, 0.3828], ["O", 0.659, 0.5279, 0.7332], ["O", 0.9055, 0.709, 0.7877], ["Mg", 0.6287, 0.6859, 0.7892], ["O", 0.5308, 0.8634, 0.4551], ["O", 0.7109, 0.6339, 0.9283], ["O", 0.6828, 0.3491, 0.9729], ["O", 0.8832, 0.2045, 0.88], ["O", 0.3253, 0.1639, 0.7233], ["O", 0.1018, 0.0817, 0.8274], ["O", 0.2088, 0.9192, 0.6281], ["O", 0.332, 0.2599, 0.2426], ["O", 0.9686, 0.9989, 0.6375], ["O", 0.2859, 0.2773, 0.4816], ["Mg", 0.1693, 0.7707, 0.3154], ["Mg", 0.3507, 0.7303, 0.1462], ["O", 0.3785, 0.9875, 0.868], ["Mg", 0.9916, 0.5966, 0.4647], ["Mg", 0.3752, 0.8821, 0.4003], ["Mg", 0.6853, 0.8285, 0.3841], ["Mg", 0.1424, 0.5529, 0.1], ["O", 0.5817, 0.1601, 0.872], ["O", 0.7774, 0.171, 0.4826], ["Mg", 0.1801, 0.7784, 0.5516], ["Mg", 0.5465, 0.0412, 0.4041], ["Mg", 0.8348, 0.0108, 0.5321], ["O", 0.4662, 0.6208, 0.1195], ["O", 0.4888, 0.466, 0.8999], ["Mg", 0.3998, 0.2476, 0.6047], ["O", 0.5234, 0.1756, 0.5085], ["Mg", 0.7282, 0.9237, 0.7734], ["O", 0.8594, 0.9753, 0.8554], ["Mg", 0.4906, 0.695, 0.44], ["Mg", 0.4802, 0.517, 0.7376], ["Mg", 0.9508, 0.8595, 0.3949], ["Mg", 0.3797, 0.7152, 0.6687], ["O", 0.3922, 0.8592, 0.2337], ["O", 0.06, 0.7448, 0.4424], ["Mg", 0.4146, 0.1428, 0.866], ["O", 0.6615, 0.7976, 0.1512], ["Mg", 0.9366, 0.8358, 0.8868], ["O", 0.8985, 0.4733, 0.8413], ["Mg", 0.7, 0.7777, 0.9957], ["Mg", 0.4562, 0.8408, 0.8522], ["Mg", 0.4381, 0.168, 0.1483], ["Ba", 0.1353, 0.0743, 0.4865], ["O", 0.8998, 0.5046, 0.3574], ["O", 0.8162, 0.8473, 0.4823], ["O", 0.6514, 0.4136, 0.4654], ["O", 0.4404, 0.8666, 0.6829], ["O", 0.881, 0.5921, 0.5833], ["Mg", 0.335, 0.99, 0.7092], ["O", 0.9512, 0.0278, 0.3778], ["Mg", 0.6126, 0.0289, 0.9719], ["O", 0.3755, 0.0414, 0.3727], ["Mg", 0.6551, 0.4882, 0.8995], ["Mg", 0.8404, 0.7523, 0.6165], ["Mg", 0.123, 0.0062, 0.9758]]}, "structure_after_r2scan": {"lattice_angstrom": [[11.704, -0.002, -0.115], [-0.002, 12.158, 0.041], [-0.115, 0.041, 11.853]], "sites_fractional": [["Ba", 0.8322, 0.4025, 0.124], ["Mg", 0.6375, 0.3971, 0.6376], ["O", 0.0649, 0.2992, 0.6704], ["O", 0.3601, 0.7934, 0.9913], ["Mg", 0.0227, 0.986, 0.2306], ["Mg", 0.7297, 0.53, 0.3675], ["O", 0.6652, 0.9716, 0.2999], ["Mg", 0.7976, 0.8931, 0.1533], ["Mg", 0.6895, 0.1117, 0.2078], ["O", 0.0255, 0.2774, 0.4091], ["O", 0.6195, 0.8797, 0.8942], ["O", 0.3769, 0.4942, 0.3731], ["Mg", 0.8959, 0.1785, 0.363], ["O", 0.9792, 0.5848, 0.0691], ["Ba", 0.4812, 0.4213, 0.171], ["O", 0.1316, 0.4868, 0.462], ["Ba", 0.8808, 0.3595, 0.5578], ["O", 0.1356, 0.3355, 0.8898], ["Mg", 0.0937, 0.9465, 0.7416], ["Mg", 0.5852, 0.8815, 0.608], ["O", 0.8646, 0.7888, 0.0238], ["O", 0.9351, 0.8453, 0.2363], ["Mg", 0.6637, 0.1583, 0.6057], ["O", 0.1469, 0.4308, 0.2119], ["O", 0.4553, 0.6039, 0.5701], ["O", 0.1582, 0.9323, 0.3191], ["O", 0.3978, 0.238, 0.0017], ["Mg", 0.726, 0.2453, 0.8544], ["Mg", 0.9793, 0.7305, 0.1343], ["Mg", 0.1402, 0.3361, 0.528], ["Mg", 0.1753, 0.2223, 0.7776], ["Mg", 0.8795, 0.0765, 0.9902], ["O", 0.3035, 0.7408, 0.4298], ["O", 0.7257, 0.2792, 0.6945], ["O", 0.472, 0.3871, 0.6398], ["Mg", 0.1988, 0.7538, 0.9758], ["Mg", 0.2849, 0.989, 0.2387], ["Mg", 0.4009, 0.1986, 0.3786], ["O", 0.0127, 0.0581, 0.0856], ["Mg", 0.2777, 0.5799, 0.4882], ["Mg", 0.4052, 0.6084, 0.9555], ["O", 0.1023, 0.8618, 0.898], ["Mg", 0.0351, 0.4228, 0.3308], ["Mg", 0.9409, 0.0971, 0.7705], ["Mg", 0.2647, 0.3821, 0.3305], ["O", 0.696, 0.7855, 0.6857], ["O", 0.5043, 0.0242, 0.0933], ["Mg", 0.5481, 0.9057, 0.1953], ["O", 0.7482, 0.0338, 0.0759], ["Mg", 0.8297, 0.5654, 0.7338], ["O", 0.6341, 0.67, 0.3639], ["Mg", 0.8807, 0.6219, 0.9408], ["O", 0.7852, 0.238, 0.2563], ["Mg", 0.5207, 0.3124, 0.9304], ["O", 0.2537, 0.0382, 0.0881], ["O", 0.463, 0.6737, 0.8073], ["Mg", 0.4868, 0.4625, 0.49], ["O", 0.6755, 0.5016, 0.2108], ["Mg", 0.6107, 0.6489, 0.1966], ["O", 0.2325, 0.5959, 0.9669], ["Ba", 0.1755, 0.2527, 0.0787], ["O", 0.6904, 0.006, 0.6342], ["O", 0.1684, 0.7194, 0.1567], ["O", 0.5522, 0.1844, 0.279], ["Mg", 0.3712, 0.9507, 0.0245], ["Ba", 0.1262, 0.5354, 0.7898], ["O", 0.2313, 0.6521, 0.6389], ["Mg", 0.9773, 0.3314, 0.8409], ["Mg", 0.6668, 0.2625, 0.3822], ["O", 0.659, 0.5267, 0.7335], ["O", 0.906, 0.7082, 0.7901], ["Mg", 0.6306, 0.6834, 0.7854], ["O", 0.534, 0.8599, 0.4534], ["O", 0.7085, 0.6332, 0.9302], ["O", 0.6786, 0.3511, 0.9707], ["O", 0.8846, 0.2048, 0.8831], ["O", 0.3258, 0.1609, 0.7205], ["O", 0.1043, 0.0848, 0.8292], ["O", 0.2059, 0.9188, 0.6281], ["O", 0.3334, 0.2615, 0.2407], ["O", 0.9706, 0.0106, 0.6359], ["O", 0.2868, 0.2772, 0.4788], ["Mg", 0.1695, 0.7722, 0.3161], ["Mg", 0.3503, 0.7307, 0.1469], ["O", 0.3806, 0.9848, 0.8674], ["Mg", 0.991, 0.5962, 0.4655], ["Mg", 0.3766, 0.8828, 0.4023], ["Mg", 0.6875, 0.8261, 0.3848], ["Mg", 0.1398, 0.5552, 0.1028], ["O", 0.5813, 0.1604, 0.8717], ["O", 0.7773, 0.1706, 0.4822], ["Mg", 0.1794, 0.7789, 0.5533], ["Mg", 0.5512, 0.0442, 0.4007], ["Mg", 0.8352, 0.0113, 0.5299], ["O", 0.4616, 0.6188, 0.1195], ["O", 0.4812, 0.4675, 0.8976], ["Mg", 0.4017, 0.2474, 0.6044], ["O", 0.5235, 0.1756, 0.5094], ["Mg", 0.7296, 0.9237, 0.7734], ["O", 0.8645, 0.9765, 0.8543], ["Mg", 0.4898, 0.6943, 0.4383], ["Mg", 0.4764, 0.519, 0.7341], ["Mg", 0.9535, 0.8614, 0.3972], ["Mg", 0.3825, 0.7162, 0.6649], ["O", 0.3916, 0.8585, 0.2337], ["O", 0.0595, 0.7422, 0.4413], ["Mg", 0.4122, 0.1378, 0.8682], ["O", 0.6589, 0.7959, 0.1507], ["Mg", 0.937, 0.8359, 0.8874], ["O", 0.9041, 0.4747, 0.8453], ["Mg", 0.6987, 0.7755, 0.9953], ["Mg", 0.4571, 0.8399, 0.851], ["Mg", 0.4329, 0.1623, 0.1453], ["Ba", 0.137, 0.0777, 0.489], ["O", 0.8978, 0.5035, 0.3592], ["O", 0.8197, 0.8481, 0.4862], ["O", 0.6499, 0.4113, 0.465], ["O", 0.4404, 0.8657, 0.6808], ["O", 0.8804, 0.5923, 0.5842], ["Mg", 0.3367, 0.9889, 0.7074], ["O", 0.9498, 0.0287, 0.3779], ["Mg", 0.6138, 0.0283, 0.9702], ["O", 0.3764, 0.0397, 0.3724], ["Mg", 0.6508, 0.4902, 0.9011], ["Mg", 0.8411, 0.7492, 0.6179], ["Mg", 0.1262, 0.0089, 0.977]]}, "run_times": ["r²SCAN and HSE06 on the channel in our DFT code, 2 runs (3 to 12 atoms): 8 to 30 s each on 16 vCPUs (AMD EPYC, Intel Xeon).", "melt, quench and vibrations of the glass with PET-MAD, 6 runs (126 atoms): 1,960 to 3,613 s each on 4 vCPUs (AMD EPYC).", "r²SCAN relaxation of the glass in our DFT code, 6 runs (126 atoms): 153 to 312 s each on 16 vCPUs (AMD EPYC, Intel Xeon).", "levels of the glass in our DFT code, once with HSE06 and twice with dielectric-dependent PBE0, 6 runs (126 atoms): 444 to 692 s each on 16 vCPUs (AMD EPYC).", "melt and quench of the film with PET-MAD, 16 runs (152 atoms): 1,281 to 3,345 s each on 4 vCPUs (AMD EPYC, Intel Xeon).", "relaxation of the sheet on the film with PET-MAD and D3, 16 runs (188 atoms): 494 to 800 s each on 4 vCPUs (AMD EPYC).", "r²SCAN+rVV10 relaxation of the stack in our DFT code, 16 runs (188 atoms): 93 to 398 s each on 16 vCPUs (AMD EPYC, Intel Xeon)."]}